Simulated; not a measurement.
{"formula": "Y3ScO6", "space_group": "Ia-3", "property": "point defect", "of": {"defect": "Mg on Y's site"}, "method": {"name": "r²SCAN supercell at one k-point, searched from several starting structures in PBEsol, relaxed in VASP, given its energies by single points in our DFT code, corrected for its size, and set against HSE06's band edges", "program": "VASP 6.6.1 for the supercells' structures, with our DFT code for their energies, our DFT code for the band edges and the permittivity, and pydefect 0.10.1 for the correction", "known_error": "Twenty-four acceptors' levels were 0.26 eV from measured ones on average, and mostly too deep, and localised holes were up to 0.8 eV too deep; formation energies were 0.5 eV off for Schottky and Frenkel pairs, nearly all in halides, and a like calculation of neutral oxygen vacancies was 0.8 eV off. All those tests but the oxygen vacancies' had VASP's energies for the supercells, and not our DFT code's. The cells weren't relaxed again in our DFT code, which would usually change the energies only slightly. A capture's relaxation and emission peak are more sensitive to that."}, "notes": ["The remaining notes are on the crystal's structure and ground state.", "The gap in r²SCAN is typically 20 to 30% too narrow, by our tests."], "caution": "Some of these results are doubtful; see the notes after them.", "structure": {"cell": {"a": 10.421}, "sites": [["Y", "24d", 0.2856, 0, 0.25], ["Sc", "8a", 0, 0, 0], ["O", "48e", 0.0921, 0.1357, 0.6277]], "relaxed_in": "r²SCAN", "starting_structure": "an ordered model of a disordered alloy, made by putting other elements into a structure from the Materials Project or the Crystallography Open Database and relaxing it with the learned potential PET-OMat"}, "values": {"host_band_gap_eV": 5.37, "stable_charges": [1, 0, -1], "further_charges_may_be_stable": true, "transition_levels": [{"charges": "+1/0", "above_valence_band_eV": null, "below_conduction_band_eV": null}, {"charges": "0/-1", "above_valence_band_eV": 1.16, "below_conduction_band_eV": 4.21, "kind": "hole localised at the defect"}], "formation_energy_with_fermi_level_at_valence_band_top_eV": {"+1": null, "0": 2.19, "-1": 3.35}, "formation_energy_with_fermi_level_in_mid_gap_eV": 0.66, "growth_for_these_energies": {"favours_the_defect": "most", "chemical_potentials_from_elements_at_0_K_eV": {"Mg": -4.85, "Y": -8.03}, "in_equilibrium_with": ["the phases into which the crystal would decompose, in its place", "O₂ gas at 1000 K and 1 bar", "solid Y₂O₃ from the Materials Project", "solid MgO from the Materials Project"]}, "unpaired_electrons": {"+1": null, "0": 1, "-1": 0}, "capture_of_a_carrier": {"charge_before": 0, "captures": "electron", "zero_phonon_line_eV": 4.21, "relaxation_energy_eV": 1.13, "mean_phonon_energy_meV": 53, "huang_rhys_factor": 21.4, "classical_barrier_to_nonradiative_capture_eV": 2.1, "emission_peak_if_radiative_eV": 3.08, "emission_width_at_300_K_eV": 0.65}}, "ground_state": {"method": "r²SCAN", "program": "our DFT code", "energy_above_hull_meV_per_atom": 29, "magnetic_order": "none"}, "notes_on_the_results": {"notes": ["Charges from +3 to −1 were calculated, in a supercell of 80 atoms whose images lie 10.4 Å apart. There, at one mean-value k-point, away from Γ, VASP relaxed 14 defect structures with PBEsol, and then, with r²SCAN, the best at each charge that the defect held. A relaxation stops, often at its first step in the second functional, once it is predicted to gain under 4 meV more in the first or 8 meV in the second, and that gain is counted. One that runs out of steps may have up to 50 meV left. The size correction (after Kumagai and Oba) uses a static permittivity of 14.5.", "Aligned by the mean electrostatic potential, HSE06's valence-band top lies 0.73 eV below r²SCAN's, and its conduction-band bottom 0.30 eV above r²SCAN's, whose gap is 4.34 eV with the supercell's settings. Unless it is said below, a deep level stays put while those edges move, so its depth changes by that edge's shift.", "The formation energies and levels are from single points in our DFT code with r²SCAN, at the same k-point, on the structures that VASP relaxed: the perfect cell's and the defect's at charges of +3, +2, +1, 0 and −1, and also as the trapped hole distorts it. The elements' energies are our DFT code's too, as the chemical potentials are. The structures, the spins, the orbitals that decide which states count and the relaxation that follows a capture are VASP's. So are r²SCAN's own gap and band edges above, and the energy by which the perfect crystal traps a carrier, which therefore compares only roughly with the energies here.", "The level (+1/0) isn't settled, since if the localised hole comes out too deep, it comes out too near the valence band. At the level (0/−1) the hole is localised on a single O (one with 1 Mg, 1 Sc and 2 Y neighbours). Its energy is taken from the orbital that it empties, in the distorted cell with that orbital filled, since r²SCAN would spread it out, and moves with the valence-band top from r²SCAN to HSE06.", "At a charge of −1, it has 6 O at 2.17 to 2.27 Å, where Y had 6 O at 2.25 to 2.29 Å. At a charge of +1, it has 6 O at 2.06 to 2.19 Å, where Y had 6 O at 2.25 to 2.29 Å, and lies 0.3 Å off the site, and 2 O atoms have moved 0.7 to 0.8 Å off their sites, and two O have formed a bond of 1.54 Å. At a charge of 0 the defect has the localised hole. 63% of its orbital is on one O, with 15% on another O nearby. The first O's bond to Sc, of 2.12 Å, lengthens by 0.05 Å, its 2 bonds to Y, of 2.21 to 2.24 Å, lengthen by 0.09 Å, and its bond to Mg, of 2.22 Å, lengthens by 0.34 Å. The O moves 0.20 Å relative to those neighbours.", "These energies put the crystal 24 meV per atom above its competing phases of other formulas, which is within the functional's error, so it is taken as level with them, which narrows the chemical potentials' range or fixes them.", "At a charge of 0 the defect can capture an electron from the conduction-band bottom, which frees 4.21 eV. The atoms then move, by 2.3 amu^½ Å in mass-weighted distance, and give 1.13 eV to phonons, so the emission peaks at 3.08 eV. Of that relaxation, 0.34 eV is the correction for the cell's size, mostly for the ions' polarisation beyond it. The motion and its forces are only those within the cell. By the forces that set off that motion, the phonons' mean energy is 53 meV, and so the Huang–Rhys factor is 21. That makes the band 0.57 eV wide at half its height in the cold, and 0.65 eV at 300 K. The two states' parabolas cross 2.1 eV up, which is the classical barrier to capture without light. Any error in HSE06's gap passes into these energies. Stiff modes rule the phonons' mean energy, so the Huang–Rhys factor is a lower bound. In our tests in GaN, this method's emission peaks were 0.15 to 0.9 eV too low.", "A state at a charge of +2 isn't counted, since this method can't put a further, loosely held hole on the same footing as the trapped first one.", "By this method a hole also traps itself in the perfect crystal, by 0.50 eV, so no more than the rest of its depth binds it to the defect.", "O₂ is taken as no richer than at 1000 K and 1 bar, and all else is at 0 K. With the Fermi level less than 2.02 eV below the conduction-band bottom its energy is below zero, so it would form until it had pushed the Fermi level back.", "The charge 0 is stable by only 0.11 eV, which is within this method's error, so it may not be stable at all. This Mg has no valence electron left to give once the defect's charge is −1, so at +1 the further holes are on the host's atoms. Only the nearest neighbours are listed, so longer bonds may be left out. HSE06 often makes so wide a gap too narrow, by a few tenths of an eV or, in the widest, by over 2 eV, so levels may lie further from one edge or both than is given, and one just inside the true gap may be missed. The edges' error also passes into the formation energies of charged states, and of those with a shallow or localised carrier.", "With two or more holes, this defect may have a lower structure than the search found, since two O atoms can then bond, and not every pair was tried. So the values that this is likeliest to change aren't given, and the others are for the structures that were found.", "The remaining notes are on the crystal's structure and ground state.", "The crystal lies 29 meV per atom above another structure of this formula, one built by analogy with a form of Ho₃ScO₆, in space group R-3."]}, "run_times": {"this_property": ["Our DFT code, r²SCAN single point, 8 runs: from 14 s (40 atoms, 3×3×3 k-mesh) to 58 s (80 atoms, 1 k-point) on 4 vCPUs (Intel Xeon), summing to 4.8 min.", "Our DFT code, HSE06 single point with band energies (40 atoms, 2×2×2 k-mesh, bands at 1 k-point): 62 s on 16 vCPUs (AMD EPYC).", "Our DFT code, r²SCAN single point with band energies, 2 runs (40 atoms, 32 k-points): 19 s (bands at 4 k-points) and 1.8 min (bands at 12 k-points) on 4 vCPUs (Intel Xeon).", "Our DFT code, r²SCAN DFPT Γ-point phonons, permittivity and Born charges with their ground state (40 atoms, 3×3×3 k-mesh, further k-points of its own for the field's response): 97 s on 16 vCPUs (AMD EPYC).", "pydefect, finite-size charge corrections, 24 runs: 2 to 4 s each on 4 vCPUs, summing to 57 s.", "Its runs, timed or not, include those on the perfect crystal, and any on an element, but not those behind its hull of competing phases."]}}